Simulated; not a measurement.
{"formula": "Ca2MnPt3", "space_group": "R-3m", "property": "surface energy and work function", "of": {"face": "(0 0 0 1)", "termination": "half a plane of Mn, with Ca at 0.52 Å beneath it as cut"}, "method": {"name": "r²SCAN on a slab", "program": "dft", "known_error": "In our r²SCAN tests on four faces of Fe and Ni, work functions were 0.25 to 1.0 eV too low, and Fe's mean surface energy matched measurement; other magnets' are untested."}, "notes": ["The slab was started in the crystal's magnetic order, and no other was tried at the face.", "The surface stress is rough: in our test on one face of a metal, it went from 0.8 to 1.9 N/m with the mesh and the thickness.", "The moments are sizes, for each element's outermost atoms, however deep those lie. Each is within a sphere whose radius is about 0.4 of its atom's shortest bond, so a change in that bond at the face changes the value by that alone.", "The cut leaves half of one plane on each side, and a face that ends in a whole plane can have very different values.", "The cut breaks 22.2 Ca–Pt (3.06 Å), 11.1 Ca–Ca (3.39 Å), 11.1 Ca–Mn (3.27 Å) and 11.1 Mn–Pt (2.63 Å) bonds per nm², for the two new faces together.", "The slab is bare and stoichiometric. A learned potential (PET-OMat) chose its cut and starting positions, from which r²SCAN relaxed it. A reconstruction may have been missed, and no other thickness was tried.", "The values leave out spin–orbit coupling.", "The remaining notes are on the crystal's structure and ground state.", "r²SCAN can give a metal moments that are too large, or that the real one lacks, and can choose the wrong order."], "structure": {"cell": {"a": 5.585, "c": 12.476}, "sites": [["Ca", "6c", 0, 0, 0.3751], ["Mn", "3a", 0, 0, 0], ["Pt", "9d", 0.5, 0, 0.5]], "relaxed_in": "r²SCAN", "starting_structure": "a guess, made by putting other elements into another crystal's structure, and relaxing or resizing it with learned potentials", "slab": {"atoms": 48, "thickness_A": 16.6, "surface_cell": {"a": 5.59, "b": 9.67, "gamma": 90.0}}}, "values": {"surface_energy_J_per_m2": 1.27, "work_function_eV": 2.7, "tensile_surface_stress_averaged_over_directions_N_per_m": 2.1, "outer_atoms_move_out_from_slab_middle_A": {"Mn": -0.15}, "moment_within_spheres_of_topmost_atoms_μB": {"Mn": 4.16}, "their_moment_within_spheres_in_the_crystal_μB": {"Mn": 3.93}}, "ground_state": {"method": "r²SCAN", "program": "dft", "energy_above_hull_meV_per_atom": 0, "magnetic_order": "antiferromagnetic"}, "notes_on_the_results": {"notes": ["Another cut of this face gives 1.3 J/m², as the mean of its two sides."]}, "run_times": {"this_property": ["The learned potential PET-OMat, first guess at the structure, which DFT may not use (12 atoms): 9 s on 4 vCPUs (AMD EPYC).", "The learned potential PET-OMat, screening and relaxations of candidate slabs, 3 runs (at most 96 atoms): from 38 s (1 face) to 2.5 min (12 faces) on 16 vCPUs, summing to 4.4 min.", "r²SCAN relaxation in a fixed cell, 6 runs (spin-polarised, cell with vacuum): from 94 s (24 atoms, 49 k-points, 4 steps) to 15 min (72 atoms, 16 k-points, 5 steps) on 16 vCPUs (Intel Xeon), summing to 38 min.", "r²SCAN single point, 12 runs (spin-polarised): from 65 s (12 atoms, 800 k-points) to 26 min (72 atoms, 30 k-points, cell with vacuum) on 16 vCPUs, summing to 63 min.", "Together these used 28 vCPU-hours.", "These runs were for 6 cuts of its faces together."]}}